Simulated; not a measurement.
{"formula": "KCuSe", "space_group": "P6_3/mmc", "property": "phonon spectrum", "method": {"name": "harmonic phonons by finite displacements in r²SCAN", "program": "The DFT code for the forces and phonopy 4.13 for the interpolation, with our own scripts for the force constants and sums", "known_error": "In our tests of r²SCAN on insulators without moments, the highest optical frequency at Γ, without any longitudinal shift, was typically 1.3% from the measured one (91 crystals) and the entropy at 298 K 1.2% (62), with nine in ten within about 6 and 4%, but one soft polar mode was 30% too low."}, "notes": ["The force constants are from frozen waves at 4 distinct wavevectors, on a superlattice that is at least 8 Å across.", "The LO–TO splitting is from Born charges and ε∞ found by perturbation theory with r²SCAN.", "The optical frequencies at Γ are without the shift of the longitudinal modes.", "On a superlattice under 10 Å across the displacements may be off by 5% or more, since it has few of the long waves on which they rest.", "The sums over the modes are given whether or not the crystal survives to each temperature, and leave out anharmonicity and thermal expansion.", "An instability between the calculated wavevectors could be missed, as could a weak one to a uniform strain.", "The Debye temperature is that of a Debye spectrum with the same mean frequency, and can lie far from the usual one, which rests on the sound waves.", "The dispersion's lines are in the reciprocal axes of the conventional cell, and run from Γ up to the wave that doubles the primitive cell. A point with * is interpolated, which is least sure for the lowest branches, and can make a real mode imaginary. At ζ = 0 the longitudinal modes have their shift for that direction. On a superlattice under 10 Å across, a low mode with * can be off by half or more, as one was in our test of HfVGe.", "The remaining notes are on the crystal's structure and ground state.", "A real form can lie above another if it is made at high pressure or temperature. DFT can also misrank two forms, as r²SCAN puts rutile above anatase, and hcp Co above bcc.", "r²SCAN puts Cu's and Ag's filled d levels too high, so such a compound's gap is typically 0.6 to 1.1 eV too narrow, and can close."], "structure": {"cell": {"a": 4.157, "c": 9.654}, "sites": [["K", "2a", 0, 0, 0], ["Cu", "2c", "1/3", "2/3", 0.25], ["Se", "2d", "1/3", "2/3", 0.75]], "relaxed_in": "r²SCAN", "starting_structure": "a measured one from the Crystallography Open Database"}, "values": {"has_imaginary_modes": false, "highest_frequency_cm-1": 219, "optical_frequencies_at_gamma_cm-1": [51, 51, 82, 96, 96, 108, 108, 116, 120, 146, 167, 189, 189, 189, 189], "highest_longitudinal_frequency_at_gamma_cm-1": 211, "frequencies_at_zone_boundary_cm-1": {"A": [34, 34, 34, 34, 55, 55, 103, 103, 103, 103, 118, 118, 177, 177, 189, 189, 189, 189], "M": [63, 71, 71, 79, 100, 102, 104, 112, 118, 131, 131, 142, 148, 159, 197, 201, 205, 207], "L": [71, 71, 72, 72, 102, 102, 106, 106, 124, 124, 136, 136, 155, 155, 199, 199, 206, 206]}, "dispersion_cm-1": {"(ζ, 0, 0)": {"ζ = 0": [0, 0, 0, 51, 51, 82, 96, 96, 108, 115, 116, 120, 146, 167, 189, 189, 189, 211], "ζ = 1/8*": [24, 29, 54, 55, 70, 77, 98, 105, 107, 116, 117, 119, 144, 155, 191, 192, 198, 211], "ζ = 1/4*": [47, 52, 63, 69, 99, 100, 103, 103, 110, 114, 121, 125, 140, 146, 197, 199, 202, 209], "ζ = 3/8*": [64, 66, 69, 69, 101, 103, 106, 112, 114, 127, 134, 138, 140, 148, 201, 203, 205, 205], "ζ = 1/2": [63, 71, 71, 79, 100, 102, 104, 112, 118, 131, 131, 142, 148, 159, 197, 201, 205, 207]}, "(ζ, ζ, 0)": {"ζ = 0": [0, 0, 0, 51, 51, 82, 96, 96, 108, 115, 116, 120, 146, 167, 189, 189, 189, 211], "ζ = 1/6*": [54, 64, 68, 73, 99, 101, 107, 111, 111, 116, 122, 127, 138, 143, 199, 201, 203, 207], "ζ = 1/4*": [67, 72, 86, 89, 98, 108, 108, 119, 120, 123, 131, 135, 145, 146, 192, 194, 211, 214], "ζ = 1/3*": [72, 72, 97, 97, 103, 103, 116, 116, 122, 127, 132, 132, 153, 153, 184, 184, 214, 219], "ζ = 1/2": [63, 71, 71, 79, 100, 102, 104, 112, 118, 131, 131, 142, 148, 159, 197, 201, 205, 207]}, "(0, 0, ζ)": {"ζ = 0": [0, 0, 0, 51, 51, 82, 96, 96, 108, 108, 117, 120, 167, 184, 189, 189, 189, 189], "ζ = 1/8*": [9, 9, 15, 50, 50, 80, 97, 97, 108, 108, 117, 120, 168, 183, 189, 189, 189, 189], "ζ = 1/4*": [18, 18, 29, 46, 46, 74, 99, 99, 107, 107, 118, 120, 170, 182, 189, 189, 189, 189], "ζ = 3/8*": [26, 26, 41, 41, 43, 66, 101, 101, 105, 105, 118, 119, 174, 180, 189, 189, 189, 189], "ζ = 1/2": [34, 34, 34, 34, 55, 55, 103, 103, 103, 103, 118, 118, 177, 177, 189, 189, 189, 189]}}, "density_of_states": {"bin_width_cm-1": 20, "percent_of_modes": [0, 1, 4, 15, 7, 25, 15, 10, 0, 10, 13]}, "mean_frequency_cm-1": 126, "mean_frequency_by_element_cm-1": {"K": 119, "Cu": 126, "Se": 134}, "debye_temperature_of_the_mean_frequency_K": 242, "widest_gap_cm-1": 0, "zero_point_energy_meV_per_atom": 23.5, "vibrational_free_energy_meV_per_atom": {"50 K": 23, "100 K": 17, "200 K": -7, "298 K": -43, "600 K": -197, "1000 K": -461}, "vibrational_entropy_J_per_K_mol_atoms": {"50 K": 5.2, "100 K": 15.5, "200 K": 30.3, "298 K": 39.7, "600 K": 56.8, "1000 K": 69.5}, "isochoric_heat_capacity_J_per_K_mol_atoms": {"50 K": 10.3, "100 K": 18.8, "200 K": 23.1, "298 K": 24.1, "600 K": 24.7, "1000 K": 24.9}, "isochoric_specific_heat_at_298_K_J_per_g_K": 0.398, "mean_on_site_force_constant_N_per_m": {"K": 34, "Cu": 68, "Se": 102}, "rms_displacement_along_one_axis_at_298_K_Å": {"K": 0.13, "Cu": 0.115, "Se": 0.109}, "rms_displacement_along_one_axis_at_0_K_Å": {"K": 0.062, "Cu": 0.05, "Se": 0.046}, "rms_displacement_by_axis_at_298_K_Å": {"K": {"c": 0.124, "perpendicular to c": 0.133}, "Cu": {"c": 0.122, "perpendicular to c": 0.111}, "Se": {"c": 0.137, "perpendicular to c": 0.093}}}, "ground_state": {"method": "r²SCAN", "program": "dft", "energy_above_hull_meV_per_atom": 13, "magnetic_order": "none"}, "notes_on_the_results": {"notes": ["The zone's boundary is listed only where a wave doubles the cell. The softest mode there has 46% of its kinetic energy on Se, 39% on Cu and 15% on K, and moves the atoms mostly perpendicular to c.", "The spectrum has no gap wider than 6 cm⁻¹.", "The remaining notes are on the crystal's structure and ground state.", "Another structure of this formula, one from Alexandria in space group Cmcm, lies 8 meV per atom below the crystal."]}, "run_times": {"this_property": ["r²SCAN single point (6 atoms, 600 k-points): 13 s on 4 vCPUs (AMD EPYC).", "r²SCAN single point, 15 runs: from 11 s (6 atoms, 600 k-points) to 38 s (12 atoms, 300 k-points) on 16 vCPUs (AMD EPYC), summing to 6.6 min.", "r²SCAN DFPT permittivity and Born charges with their ground state (6 atoms, 324 k-points, further k-points of its own for the field's response): 24 s on 16 vCPUs (AMD EPYC).", "phonopy, phonon spectrum and thermal properties from given force constants (6 atoms): 2 s on 4 vCPUs (AMD EPYC).", "phonopy, phonon density of states from given force constants (6 atoms): 2 s on 4 vCPUs (AMD EPYC).", "phonopy, phonon dispersion from given force constants (6 atoms): 2 s on 4 vCPUs (AMD EPYC).", "Together these used 1.9 vCPU-hours."]}}